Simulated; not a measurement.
{"formula": "Sr2Pt7", "space_group": "R-3m", "property": "electric field gradients and quadrupole couplings", "method": {"name": "r²SCAN", "program": "dft", "known_error": "These runs use's own PAW data, which differ from the ground state's."}, "notes": ["The gradients are for atoms at rest. Vzz is the tensor's principal value of largest size. A coupling is the size of eQVzz/h, for the isotope's tabulated quadrupole moment Q (Stone, IAEA, INDC(NDS)-0833, 2021). A site's number counts its element's sites in the structure's order.", "Spin–orbit coupling is left out, which can move the gradients at and beside Pt. In our tests it moved some heavy elements' by next to nothing, and Bi's in Bi₂Se₃ by over half."], "caution": "Some of these results are doubtful; see the notes after them.", "structure": {"cell": {"a": 5.478, "c": 39.66}, "sites": [["Sr", "6c", 0, 0, 0.3513], ["Sr", "6c", 0, 0, 0.4487], ["Pt", "3a", 0, 0, 0], ["Pt", "6c", 0, 0, 0.1124], ["Pt", "6c", 0, 0, 0.2222], ["Pt", "9d", 0.5, 0, 0.5], ["Pt", "18h", 0.166, 0.834, 0.7231]], "relaxed_in": "r²SCAN", "starting_structure": "a calculated one from the Alexandria database"}, "values": {"sites": {"Sr1": {"Vzz_1e21_V_per_m2": 0.73, "asymmetry": 0.0, "isotope": "87Sr", "quadrupole_coupling_size_MHz": 5.42, "highest_NQR_line_MHz": 0.903}, "Sr2": {"Vzz_1e21_V_per_m2": 7.76, "asymmetry": 0.0, "isotope": "87Sr", "quadrupole_coupling_size_MHz": 57.2, "highest_NQR_line_MHz": 9.54}, "Pt1": {"Vzz_1e21_V_per_m2": -23.9, "asymmetry": 0.0, "Vzz_axis": "along c"}, "Pt2": {"Vzz_1e21_V_per_m2": -10.3, "asymmetry": 0.0, "Vzz_axis": "along c"}, "Pt3": {"Vzz_1e21_V_per_m2": -13.5, "asymmetry": 0.0, "Vzz_axis": "along c"}, "Pt4": {"Vzz_1e21_V_per_m2": -12.2, "asymmetry": 0.98}, "Pt5": {"Vzz_1e21_V_per_m2": -18.3, "asymmetry": 0.69, "Vzz_axis": "at 38° to its shortest bond (to Pt)"}}}, "ground_state": {"method": "r²SCAN", "program": "dft", "energy_above_hull_meV_per_atom": 0, "magnetic_order": "none"}, "notes_on_the_results": {"notes": ["By Löwdin's projections in the DFT code, Pt1's d orbitals hold 8.99 electrons, and dxy + dx²−y² − (dxz + dyz)/2 − dz² is +0.20, with z along the axis of Vzz; Pt3's d orbitals hold 9.02 electrons, and dxy + dx²−y² − (dxz + dyz)/2 − dz² is +0.28, with z along the axis of Vzz; Pt5's d orbitals hold 8.98 electrons, and dxy + dx²−y² − (dxz + dyz)/2 − dz² is +0.19, with z along the axis of Vzz. These counts move charge from anions to cations, so they compare only between sites with like neighbours, and to about 0.03 electron. A positive imbalance makes Vzz more positive, but uneven p orbitals, which aren't counted, often outweigh it.", "The gradient at Pt1, Pt2, Pt3, Pt4 and Pt5 is what is left of large parts that cancel.", "At Sr1 and Sr2, a coarser mesh of k-points may change the gradient by up to a quarter, or by 0.04 × 10²¹ V/m² where it is small.", "We haven't compared a gradient at Pt1, Pt2, Pt3, Pt4 and Pt5 with measurement, so the known error doesn't cover it.", "Where the asymmetry is near 1, Vzz's sign and axis say little."]}, "run_times": {"this_property": ["r²SCAN single point with electric field gradients (18 atoms, 722 k-points): 56 s on 4 vCPUs (AMD EPYC).", "r²SCAN single point with electric field gradients on a coarser k-mesh as a check (18 atoms, 338 k-points): 88 s on 4 vCPUs (Intel Xeon).", "r²SCAN single point (18 atoms, 338 k-points): 18 s on 16 vCPUs (AMD EPYC).", "Together these used 14 vCPU-minutes."]}}